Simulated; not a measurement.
{"title": "HF breaking the Ge–Ge back bond of (*Ge)₂Ge(OH)₂, on Ge(111), with one H on each top Ge atom (after 1 H₂O)", "sort": "cleavage of a back bond", "process": "chemical etching, by neutral molecules or atoms in a vacuum, with no ions, light or solvent", "equation": "(*Ge)₂Ge(OH)₂ + HF(g) → (*Ge)GeF(OH)₂ + *GeH", "notation": "A star marks an atom that is bound to the rest of the solid, a dot a dangling bond, and (g) one molecule or atom in the gas.", "surface": "Ge(111), with one H on each top Ge atom. On the reacting Ge atom, OH took the place of H. The surface had already been through (*Ge)₃Ge(OH) + H₂O(g) → (*Ge)₂Ge(OH)₂ + *GeH. Each earlier step gave the lowest such product that a search found, whatever its barrier.", "molecules": ["HF, hydrogen fluoride"], "series": [{"series": "A molecule breaks one of a surface atom's bonds (the proton's relay: none; the surface: Ge(111), with one H on each top Ge atom; the site: 1; the bond: to *Ge (a back bond); the atom's end groups: (OH)₂; the atom's bonds to the solid: 2; the earlier steps: 1 × H₂O)", "what_changes": "the etchant", "here": "HF"}, {"series": "A molecule breaks one of a surface atom's bonds (the etchant: HF; the proton's relay: none; the atom's end groups: (OH)₂; the atom's bonds to the solid: 2; the earlier steps: 1 × H₂O; the kind of bond: one to the solid)", "what_changes": "the surface and its site, and where an atom has unlike bonds the one that breaks", "here": "Ge(111), with one H on each top Ge atom; site 1; (*Ge)₂Ge(OH)₂; bond to *Ge (a back bond)"}, {"series": "A molecule breaks one of a surface atom's bonds (the etchant: HF; the proton's relay: none; the surface: Ge(111), with one H on each top Ge atom; the site: 1; the atom's end groups at first: (OH); the kind of bond: one to the solid; the earlier steps' gas: H₂O)", "what_changes": "the number of earlier steps on that atom", "here": "1, (*Ge)₂Ge(OH)₂, bond to *Ge (a back bond)"}], "method": {"slab": "The slab was cut from the bulk crystal, with 3 bilayers and an H-capped back. The lowest bilayer and its H are held. For this record DFT relaxed all but the 27 held atoms of the slab's 76 (Ge₅₄H₂₀O₂), in a periodic cell of 12.00 by 12.00 Å at 120° (1.25 nm²) that is 25 Å high. The cell's sides and the held atoms' places were set beforehand, with our DFT code, another plane-wave PAW code.", "dft": "Plane-wave PAW DFT in VASP 6.6.1, with a cutoff of 500 eV, a 2×2 mesh of k-points shifted from Γ by 0.5 and 0.5 of a step, Gaussian smearing of 0.01 eV and a dipole correction. Each gas is one molecule in a box, at the same cutoff. The PAW datasets are VASP's F_GW_new, Ge_GW, Ge_d, H_GW and O_GW_new, whose projectors are applied in real space on slabs. Of an element's two, the one with the d shell as valence is for its atoms in the bonds that the search named, those that leave, those bound to N, O or F before the step, and a gas's. Structures were converged on r²SCAN+rVV10's own forces, to 0.03 eV/Å unless a doubt says otherwise, by our optimiser, in which a learned potential only chooses the next point. Each energy is then a single point from a fresh start, with its total moment held at a whole number. Where a closed shell on a slab had orbitals that polarise easily, or a narrow gap, a start with opposed moments was tried too, and a triplet if that won, if the gap was narrow or, in r²SCAN+rVV10, if one atom had filled and empty levels close together. A molecule with a small gap was tried at other total moments. Other methods began from r²SCAN+rVV10's moments, and on a slab kept an open shell's total. The lowest state is given, and that search can miss a lower one. The values in HSE06-D3(BJ), rev-vdW-DF2 and RPBE are such single points on r²SCAN+rVV10's structures, and not those methods' own minima or saddles. RPBE has no dispersion term, so can put a state that dispersion binds, as it does a large adsorbed molecule, far too high. Short launches in RPBE start each run, seed its spins, and print the charges of r²SCAN+rVV10's orbitals, which they then hold still. Their energies and forces, of which VASP can warn, aren't used. HSE06's exact exchange is on VASP's coarser grid (PRECFOCK = Fast), which by an estimate puts about 1% of such cases off by 0.02 to 0.05 eV, or over 10% of a small value.", "search": "Paths were searched with the potential PET-MAD (PET-MAD-S 1.6, learned from r²SCAN without spin), with D3(BJ) added. From 2 choices of reacting atoms it relaxed 100 poses with the bonds half made, tried to climb from 6 of them to saddles, and drove the bonds from 10 other starts, and found 9 paths, repeats included. 3 of the lowest paths were then tried in DFT. The record gives one that runs downhill from the gas if there is one, and otherwise the lowest, preferring those without side reactions. Each saddle has a negative curvature in DFT, and was followed down on both sides. A lower path, or another reaction altogether, may exist. Any barrier between the gas and the path's start wasn't searched for in DFT. Beside those counts, a second search from 26 new starts, with another learned potential, offered DFT one further path. The lowest product was also sought by a second search, from new starts.", "clusters": "A value “on a cluster” is the slab's in HSE06-D3(BJ), plus the named method's less HSE06-D3(BJ)'s on H15FGe6O2, which is cut from each structure around the reacting atoms, with H on its 10 cut bonds. A gas is its own cluster. Those runs are PySCF's, all-electron and scalar-relativistic (X2C), with density fitting and no counterpoise correction. The functionals are in x2c-TZVPPall with added diffuse functions, and the VV10 and rVV10 terms are evaluated on densities that were converged without them. Whatever the cluster leaves out, such as most of a molecule's binding by dispersion, stays the hybrid's. As a test of the cut, the change from r²SCAN+rVV10 to HSE06-D3(BJ) in the barrier differs by 0.03 eV between cluster and slab, or 2% of that value. In six steps of deposition, ωB97M-V's values on a cluster lay a mean 0.07 eV (6%) from its values on the whole slab in our DFT code, mostly binding more, and 0.19 eV (25%) for one adsorption.", "zero_point_terms": "They are harmonic, from the vibrations of 14 atoms at and around the reacting bonds, with all the others held. DFT's are from central differences of 0.03 Å, which soften the turning of an X–H, so that a free H₂'s or HF's reads up to about 200i cm⁻¹. "}, "known_errors": ["Where 17 saddles from the same search were set against experiments, mostly for small molecules on silicon and metals, r²SCAN+rVV10's energy from the gas was off by 0.38 eV on average (70% of their mean size), and too low in 16. Against seven measured activation energies of eliminations from silanes, halodisilanes and germanes in the gas, r²SCAN+rVV10 with zero-point terms was off by 0.18 eV on average (8%), and missed our mark on the changes between like reactions (0.28 eV off, or about 100% of their mean size). On those molecules ωB97M-V (7%) and CCSD(T) (5%) met our marks. The highest step of one atom's removal didn't predict the measured activation energies of eight whole etches of Si and SiO₂, and missed our mark. Three of those, all by halogens or their atoms, had a stage for which no path to a stable product was found, and the other five were off by 0.8 eV on average (about 80%). These checks, and any counts of repeated searches, are from calculations in our DFT code, another code. The quickest 26 of 28 steps that were searched afresh in both codes had the same sort of outcome, though in one a search found only a part of the path. Their r²SCAN+rVV10 barriers and other energies differed by a mean 0.018 eV (under 2%), and by at most 0.05 eV but for two reaction energies (0.13 and 0.28 eV), whose searches probably found different products. The other 2 weren't compared.", "In a random 44 steps with a whole barrier, a harder search from another seed moved that by a mean 0.04 eV (3%), and lowered no highest saddle by over 0.05 eV, but in two it found only a barrier 0.3 or 0.5 eV (5 or 48%) higher. Of eight with a partial or stray path, it lowered one by 1.05 eV (75% of those barriers' mean). Of 11 with no barrier, it gave a saddle in one. ", "Energies are electronic ones, extrapolated to no smearing, with no zero-point, thermal or entropy terms and no spin–orbit coupling. They hold for this slab and coverage, and the slab's size wasn't varied for this case.", "A surface that earlier steps prepared may not be in its lowest form. "], "doubts": ["Some of these results are doubtful; see the notes after them."], "reacting_bonds": {"mechanism_searched": "The reacting Ge atom gains F, and the Ge atom from which it parts gains H.", "site_and_mechanism": "directly", "bonds_to_form": ["Ge46–F77", "Ge37–H78"], "bonds_to_break": ["F77–H78", "Ge46–Ge37"]}, "outcome": "One saddle was found on the path.", "values": [{"quantity": "barrier", "definition": "The energy of the saddle less that of the adsorbed complex. The path itself starts 0.41 eV above the latter, and no barrier between those two was calculated.", "eV": {"r²SCAN+rVV10": 1.75, "HSE06-D3(BJ)": 1.96, "rev-vdW-DF2": 1.71, "RPBE": 1.87, "ωB97M-V on a cluster": 1.99}, "agreement": "The slab's 3 methods with dispersion span 0.25 eV, or 14% of r²SCAN+rVV10's value.", "zero_point_term_to_add_eV": {"r²SCAN+rVV10": -0.18}}, {"quantity": "saddle's energy from the gas", "definition": "The energy of the saddle less that of the reactants apart. It's negative where the saddle lies below the gas's level.", "eV": {"r²SCAN+rVV10": 1.13, "HSE06-D3(BJ)": 1.38, "rev-vdW-DF2": 1.12, "RPBE": 1.49, "ωB97M-V on a cluster": 1.43}, "agreement": "The slab's 3 methods with dispersion agree on the sign, and span 0.26 eV, or 23% of r²SCAN+rVV10's value. RPBE, without dispersion, has the same sign as r²SCAN+rVV10.", "zero_point_term_to_add_eV": {"r²SCAN+rVV10": -0.08}}, {"quantity": "reverse barrier", "definition": "The energy of the saddle less that of the path's end.", "eV": {"r²SCAN+rVV10": 1.26, "HSE06-D3(BJ)": 1.34, "rev-vdW-DF2": 1.14, "RPBE": 1.24, "ωB97M-V on a cluster": 1.57}, "agreement": "The slab's 3 methods with dispersion span 0.20 eV, or 16% of r²SCAN+rVV10's value.", "zero_point_term_to_add_eV": {"r²SCAN+rVV10": -0.07}}, {"quantity": "adsorption energy", "definition": "The energy of the adsorbed complex less that of the reactants apart. It's negative where the gas binds, before it reacts. Only places near the reacting sites were searched.", "eV": {"r²SCAN+rVV10": -0.62, "HSE06-D3(BJ)": -0.58, "rev-vdW-DF2": -0.59, "RPBE": -0.37, "ωB97M-V on a cluster": -0.56}, "agreement": "The slab's 3 methods with dispersion agree on the sign, and span 0.04 eV, or 6% of r²SCAN+rVV10's value. RPBE, without dispersion, has the same sign as r²SCAN+rVV10.", "zero_point_term_to_add_eV": {"r²SCAN+rVV10": 0.1}}, {"quantity": "reaction energy", "definition": "The energy of the path's end less that of the reactants apart. It's negative where the step releases energy. The product is the minimum in which this path ends, and may not be the lowest.", "eV": {"r²SCAN+rVV10": -0.13, "HSE06-D3(BJ)": 0.04, "rev-vdW-DF2": -0.03, "RPBE": 0.25, "ωB97M-V on a cluster": -0.14}, "agreement": "The slab's 3 methods with dispersion disagree on the sign, and span 0.17 eV, or 131% of r²SCAN+rVV10's value. RPBE, without dispersion, has the opposite sign to r²SCAN+rVV10.", "zero_point_term_to_add_eV": {"r²SCAN+rVV10": -0.01}}, {"quantity": "reaction energy to the lowest product found", "definition": "The same equation's energy, to the lowest product of a separate search over sites and conformers, which a learned potential proposed and DFT relaxed. No path to that product was calculated. This case's series take this value. Its route or site: directly. In it Ge40 is bonded to H78, Ge49, Ge50 and Ge31; Ge46 is bonded to F77, O74, O72 and Ge37; F77 is bonded to Ge46; H78 is bonded to Ge40.", "eV": {"r²SCAN+rVV10": -0.18, "HSE06-D3(BJ)": -0.02, "rev-vdW-DF2": -0.06, "RPBE": 0.17}, "agreement": "The slab's 3 methods with dispersion agree on the sign, and span 0.16 eV, or 89% of r²SCAN+rVV10's value. RPBE, without dispersion, has the opposite sign to r²SCAN+rVV10."}], "rate_constants": {"about": "log₁₀ of rates in s⁻¹ over one saddle at one site, by harmonic transition-state theory. Each takes its method's energies, and r²SCAN+rVV10's quantum vibrations of the atoms that the zero-point terms cover, with those under 50 cm⁻¹ raised to that. The spread is that of the methods with dispersion. It isn't the whole error, since tunnelling, other paths, anharmonic motion and the other atoms' entropy are left out. None is given where a barrier is too low for the theory, or from a molecule that the method binds by under 3kT. They haven't been checked against measurements, and aren't rates of growth or etching.", "tables": [{"of": "From the gas over the saddle. It's for a free site and an ideal gas at 1 Torr, and holds while adsorbed molecules mostly desorb again. None is given where they would mostly fill the site.", "rates": [{"celsius": 25, "log10_per_second": {"r²SCAN+rVV10": -15.0, "HSE06-D3(BJ)": -19.2, "rev-vdW-DF2": -14.7, "RPBE": -21.1, "ωB97M-V on a cluster": -20.1}, "spread_in_decades": 5.4}, {"celsius": 250, "log10_per_second": {"r²SCAN+rVV10": -7.5, "HSE06-D3(BJ)": -9.9, "rev-vdW-DF2": -7.3, "RPBE": -11.0, "ωB97M-V on a cluster": -10.4}, "spread_in_decades": 3.1}, {"celsius": 600, "log10_per_second": {"r²SCAN+rVV10": -3.4, "HSE06-D3(BJ)": -4.8, "rev-vdW-DF2": -3.3, "RPBE": -5.5, "ωB97M-V on a cluster": -5.1}, "spread_in_decades": 1.8}]}, {"of": "From the adsorbed complex over the saddle. The molecule can desorb instead, so this doesn't rank gases by how readily they react.", "rates": [{"celsius": 25, "log10_per_second": {"r²SCAN+rVV10": -14.1, "HSE06-D3(BJ)": -17.8, "rev-vdW-DF2": -13.5, "RPBE": -16.2, "ωB97M-V on a cluster": -18.3}, "spread_in_decades": 4.8}, {"celsius": 250, "log10_per_second": {"r²SCAN+rVV10": -2.5, "HSE06-D3(BJ)": -4.6, "rev-vdW-DF2": -2.1, "RPBE": -3.7, "ωB97M-V on a cluster": -4.9}, "spread_in_decades": 2.8}, {"celsius": 600, "log10_per_second": {"r²SCAN+rVV10": 3.7, "HSE06-D3(BJ)": 2.5, "rev-vdW-DF2": 4.0, "RPBE": 3.0, "ωB97M-V on a cluster": 2.3}, "spread_in_decades": 1.7}]}, {"of": "Backwards from the path's end over the saddle.", "rates": [{"celsius": 25, "log10_per_second": {"r²SCAN+rVV10": -8.1, "HSE06-D3(BJ)": -9.4, "rev-vdW-DF2": -6.1, "RPBE": -7.7, "ωB97M-V on a cluster": -13.3}, "spread_in_decades": 7.2}, {"celsius": 250, "log10_per_second": {"r²SCAN+rVV10": 0.7, "HSE06-D3(BJ)": -0.1, "rev-vdW-DF2": 1.8, "RPBE": 0.8, "ωB97M-V on a cluster": -2.3}, "spread_in_decades": 4.1}, {"celsius": 600, "log10_per_second": {"r²SCAN+rVV10": 5.3, "HSE06-D3(BJ)": 4.9, "rev-vdW-DF2": 6.0, "RPBE": 5.4, "ωB97M-V on a cluster": 3.5}, "spread_in_decades": 2.5}]}]}, "states": {"about": "All of these are r²SCAN+rVV10's, unless a key names another method. An atom's number is its place in the cell, and a bonded neighbour is any atom within about 1.3 times the sum of the covalent radii, which at a saddle can be a mere contact. Energies count from the surface before the step, with any arriving gas far away. An imaginary wavenumber is from DFT's curvature along a direction that the optimiser's model gave, so its size is roughly a lower limit. Stiff vibrations are the harmonic ones above 1300 cm⁻¹, of the atoms around the reacting bonds alone. A slab's gap and edges are those of the whole thin slab at its k-points, surface states and underside included, so they aren't the material's own. Those points omit Γ, so they can overstate even the slab's gap, and serve only to compare states. Where a molecule has no bound empty level, its LUMO is a state of its box. The dipole is the whole cell's, and is positive where its positive end is on top. Bader's charges are left out where their basins were doubtful, and on a slab with covalent bonds between like atoms, where their signs can mislead. Hirshfeld's are on another scale, and are usually several times smaller. ", "in_order": [{"state": "the surface before the step", "is": "a minimum", "lengths_Å": {"Ge46–Ge37": 2.47}, "stiff_vibrations_per_cm": [2058, 2071, 3762, 3799], "bonded_neighbours_Å": {"Ge37": "Ge52 2.43, Ge47 2.44, Ge46 2.47, Ge28 2.47", "Ge46": "O74 1.80, O72 1.81, Ge40 2.47, Ge37 2.47"}, "hirshfeld_charges_e": {"Ge37": 0.01, "Ge46": 0.3}, "gap_eV": {"r²SCAN+rVV10": 1.55, "HSE06-D3(BJ)": 1.88}, "band_edges_from_the_vacuum_eV": {"r²SCAN+rVV10": {"highest_filled": -4.83, "lowest_empty": -3.28}, "HSE06-D3(BJ)": {"highest_filled": -5.02, "lowest_empty": -3.14}}, "dipole_e_Å": -0.08}, {"state": "the arriving gas", "is": "a molecule of HF", "lengths_Å": {"F77–H78": 0.92}, "stiff_vibrations_per_cm": [4055], "bonded_neighbours_Å": {"F77": "H78 0.92", "H78": "F77 0.92"}, "hirshfeld_charges_e": {"F77": -0.22, "H78": 0.22}, "homo_lumo_gap_eV": {"r²SCAN+rVV10": 9.72, "HSE06-D3(BJ)": 10.73}}, {"state": "the adsorbed complex", "is": "a minimum off the path, the lowest that was found with the gas whole, which may lie at another site", "energy_eV": -0.62, "lengths_Å": {"F77–H78": 0.97, "H78–O72": 1.53, "F77–H76": 1.83}, "stiff_vibrations_per_cm": [2077, 2094, 3035, 3564, 3694], "bonded_neighbours_Å": {"O72": "H73 0.97, Ge46 1.86", "H76": "O74 0.98", "F77": "H78 0.97", "H78": "F77 0.97"}, "hirshfeld_charges_e": {"O72": -0.26, "H76": 0.12, "F77": -0.23, "H78": 0.12}, "gap_eV": {"r²SCAN+rVV10": 1.56, "HSE06-D3(BJ)": 1.89}, "dipole_e_Å": -0.45}, {"state": "the path's start", "is": "a minimum", "energy_eV": -0.2, "lengths_Å": {"Ge46–F77": 3.76, "Ge37–H78": 3.85, "F77–H78": 0.93, "Ge46–Ge37": 2.48}}, {"state": "the saddle", "is": "a saddle", "energy_eV": 1.13, "lengths_Å": {"Ge46–F77": 2.04, "Ge37–H78": 1.8, "F77–H78": 1.15, "Ge46–Ge37": 3.15}, "angles_deg": {"H78–F77–Ge46": 80, "Ge37–Ge46–F77": 65, "F77–H78–Ge37": 168, "Ge46–Ge37–H78": 42}, "imaginary_wavenumber_per_cm": 660, "stiff_vibrations_per_cm": [2006, 2062, 3718, 3776], "bonded_neighbours_Å": {"Ge37": "H78 1.80, Ge47 2.42, Ge52 2.45, Ge28 2.45", "Ge46": "O72 1.78, O74 1.78, F77 2.04, Ge40 2.48", "F77": "H78 1.15, Ge46 2.04", "H78": "F77 1.15, Ge37 1.80"}, "hirshfeld_charges_e": {"Ge37": -0.04, "Ge46": 0.41, "F77": -0.14, "H78": 0.04}, "gap_eV": {"r²SCAN+rVV10": 1.43, "HSE06-D3(BJ)": 1.81}, "dipole_e_Å": -0.13}, {"state": "the path's end", "is": "a minimum", "energy_eV": -0.13, "lengths_Å": {"Ge46–F77": 1.78, "Ge37–H78": 1.53, "F77–H78": 2.43, "Ge46–Ge37": 3.61}, "stiff_vibrations_per_cm": [2080, 2084, 2088, 3771, 3774], "bonded_neighbours_Å": {"Ge37": "H78 1.53, Ge47 2.41, Ge52 2.41, Ge28 2.42", "Ge46": "F77 1.78, O74 1.79, O72 1.79, Ge40 2.49", "F77": "Ge46 1.78", "H78": "Ge37 1.53"}, "hirshfeld_charges_e": {"Ge37": 0.05, "Ge46": 0.45, "F77": -0.23, "H78": -0.08}, "gap_eV": {"r²SCAN+rVV10": 1.52, "HSE06-D3(BJ)": 1.89}, "dipole_e_Å": -0.03}]}, "structures": {"about": "Positions in Å of the reacting groups and the atoms that hold them, with the vacuum along +z. The minima and saddles are r²SCAN+rVV10's. The slab is periodic in its plane, so two bonded atoms may be printed a cell apart.", "the path's start": "Ge28 2.04 8.06 11.68; Ge37 2.01 8.16 14.15; Ge40 6.03 8.18 14.17; Ge46 4.02 7.59 15.47; Ge47 1.95 10.51 14.81; Ge52 -0.01 6.99 14.84; O72 3.97 8.63 16.95; O74 4.12 6.04 16.35; F77 1.76 6.03 18.03; H78 1.12 6.40 17.46", "the saddle": "Ge28 2.02 8.05 11.68; Ge37 2.06 8.08 14.13; Ge40 6.13 8.23 14.14; Ge46 4.58 7.46 15.91; Ge47 2.01 10.40 14.82; Ge52 -0.05 7.04 14.80; O72 4.22 8.63 17.21; O74 5.58 6.26 16.76; F77 2.93 6.34 16.34; H78 2.55 6.90 15.41", "the path's end": "Ge28 1.97 8.11 11.56; Ge37 1.94 8.21 13.97; Ge40 6.13 8.15 14.26; Ge46 4.70 7.36 16.14; Ge47 2.03 10.45 14.85; Ge52 0.07 6.96 14.84; O72 4.21 8.85 16.99; O74 5.83 6.37 17.11; F77 3.23 6.42 16.46; H78 3.28 7.56 14.31"}, "notes_on_the_results": {"doubts": ["The path's start lies 0.41 eV above the adsorbed complex. No path up to it was converged, so a higher saddle may lie there."]}, "run_times": ["relaxations with the learned potential PET-MAD and D3(BJ), 2 runs (73 to 76 atoms): 31 to 141 s each on 8 vCPUs (Intel Xeon).", "search for the lowest product with the learned potential PET-MAD and D3(BJ), 2 runs (76 to 78 atoms): 310 to 354 s each on 16 vCPUs (AMD EPYC).", "search for the step's paths with the learned potential PET-MAD and D3(BJ) (78 atoms): 2,272 s on 16 vCPUs (AMD EPYC).", "starts for a second search with the learned potential PET-MAD and D3(BJ) (78 atoms): 147 s on 8 vCPUs (Intel Xeon).", "searches for saddles and their ends with a learned potential, and not DFT (78 atoms): 63 s on one shared H100.", "single points on a second search's paths with the learned potential PET-MAD and D3(BJ) (78 atoms): 52 s on 4 vCPUs (AMD EPYC).", "first guesses at the step's saddles with the learned potential PET-MAD and D3(BJ) (78 atoms): 267 s on 16 vCPUs (AMD EPYC).", "relaxations with a learned potential, and not DFT (78 atoms): 74 s on one shared H100.", "checks of the proposed structures with the learned potential PET-MAD and D3(BJ) (78 atoms): 23 s on 8 vCPUs (AMD EPYC).", "single points of a molecule or a capped cluster in HSE06-D3(BJ), ωB97M-V, r²SCAN+rVV10, in a triple-zeta basis, in PySCF, 4 runs (22 to 24 atoms): 195 to 275 s each on 16 vCPUs (AMD EPYC, Intel Xeon).", "single points of a molecule or a capped cluster in HSE06-D3(BJ), ωB97M-V, r²SCAN+rVV10, in a triple-zeta basis, in PySCF (2 atoms): 10 s on 8 vCPUs (AMD EPYC)."]}